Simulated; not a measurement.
{"formula": "Ba5Cr3O12F", "space_group": "P6_3", "property": "infrared spectrum", "method": {"name": "r²SCAN+U (U = 1 eV on Cr), from the harmonic vibrations at Γ and the Born charges, with those charges from Berry phases, and with the electronic permittivity in HSE06", "program": "dft", "known_error": "In our tests of r²SCAN on 200 measured infrared and Raman lines of 41 crystals, half of the frequencies were within 1.6% and nine in ten within 7%, soft ones worst, but no intensity was compared with a measurement; none of those tests was on a magnet."}, "notes": ["In our tests HSE06's electronic permittivity was 5% below the measured one in MnO, and 7 to 25% below PBEsol+U's in four oxides.", "By symmetry, the optical modes are 21E2, seen in Raman spectra alone; 20A + 20E1, seen in both Raman and infrared spectra; and 21B, seen in neither.", "Only a few kinds of bond are examined in naming a mode's motion, so it may also stretch others.", "The lines are at their harmonic, transverse frequencies. Stability away from Γ wasn't calculated. Intensities are areas, averaged over directions and for a mole of the formula as it's written. A relative one has the largest as 100, and is null where symmetry forbids the line. Brackets give the direction of the field that is absorbed. Only the main shares of the kinetic energy are given.", "The remaining notes are on the crystal's structure and ground state.", "r²SCAN+U can choose the wrong magnetic order, or give one to a crystal that really has none.", "With a U, an order of the d orbitals can distort a crystal far more than it really does."], "caution": "Some of these results are doubtful; see the notes after them.", "structure": {"cell": {"a": 10.4, "c": 7.867}, "sites": [["Ba", "2b", "1/3", "2/3", 0], ["Ba", "2b", "1/3", "2/3", 0.5002], ["Ba", "6c", 0.0153, 0.2554, 0.253], ["Cr", "6c", 0.0334, 0.4018, 0.7539], ["O", "6c", 0.085, 0.34, 0.5815], ["O", "6c", 0.0969, 0.3564, 0.929], ["O", "6c", 0.1259, 0.5907, 0.7496], ["O", "6c", 0.1547, 0.6758, 0.2527], ["F", "2a", 0, 0, 0.2779]], "relaxed_in": "r²SCAN+U (U = 1 eV on Cr)", "starting_structure": "a calculated one from the Materials Project"}, "values": {"infrared_active_lines": 40, "strongest_line_cm-1": 748, "its_intensity_km_per_mol": 4211, "total_intensity_km_per_mol": 13220, "highest_polar_longitudinal_frequency_cm-1": 890, "lines": [{"frequency_cm-1": 43, "symmetry": "E1 (⊥ c)", "relative_intensity": 0, "raman_active": true, "kinetic_energy": "Ba 64%, O 27%"}, {"frequency_cm-1": 50, "symmetry": "E2", "relative_intensity": null, "raman_active": true, "kinetic_energy": "Ba 80%, O 16%"}, {"frequency_cm-1": 55, "symmetry": "B", "relative_intensity": null, "raman_active": false, "kinetic_energy": "Ba 53%, O 34%"}, {"frequency_cm-1": 56, "symmetry": "A (∥ c)", "relative_intensity": 0, "raman_active": true, "kinetic_energy": "F 77%"}, {"frequency_cm-1": 64, "symmetry": "E1 (⊥ c)", "relative_intensity": 0, "raman_active": true, "kinetic_energy": "Ba 86%"}, {"frequency_cm-1": 65, "symmetry": "E1 (⊥ c)", "relative_intensity": 0, "raman_active": true, "kinetic_energy": "Ba 74%"}, {"frequency_cm-1": 68, "symmetry": "E2", "relative_intensity": null, "raman_active": true, "kinetic_energy": "Ba 77%"}, {"frequency_cm-1": 72, "symmetry": "E2", "relative_intensity": null, "raman_active": true, "kinetic_energy": "Ba 87%"}, {"frequency_cm-1": 78, "symmetry": "E2", "relative_intensity": null, "raman_active": true, "kinetic_energy": "Ba 78%"}, {"frequency_cm-1": 83, "symmetry": "A (∥ c)", "relative_intensity": 0, "raman_active": true, "kinetic_energy": "Ba 83%"}, {"frequency_cm-1": 86, "symmetry": "A (∥ c)", "relative_intensity": 0, "raman_active": true, "kinetic_energy": "Ba 89%"}, {"frequency_cm-1": 86, "symmetry": "B", "relative_intensity": null, "raman_active": false, "kinetic_energy": "Ba 80%"}, {"frequency_cm-1": 92, "symmetry": "B", "relative_intensity": null, "raman_active": false, "kinetic_energy": "Ba 90%"}, {"frequency_cm-1": 102, "symmetry": "A (∥ c)", "relative_intensity": 0, "raman_active": true, "kinetic_energy": "O 47%, Ba 26%"}, {"frequency_cm-1": 105, "symmetry": "B", "relative_intensity": null, "raman_active": false, "kinetic_energy": "Ba 59%, F 23%"}, {"frequency_cm-1": 110, "symmetry": "E1 (⊥ c)", "relative_intensity": 0, "raman_active": true, "kinetic_energy": "Ba 85%"}, {"frequency_cm-1": 110, "symmetry": "B", "relative_intensity": null, "raman_active": false, "kinetic_energy": "Ba 59%, O 19%"}, {"frequency_cm-1": 112, "symmetry": "E2", "relative_intensity": null, "raman_active": true, "kinetic_energy": "Ba 42%, O 39%, Cr 18%"}, {"frequency_cm-1": 114, "symmetry": "A (∥ c)", "relative_intensity": 2, "raman_active": true, "kinetic_energy": "O 49%, Ba 41%"}, {"frequency_cm-1": 116, "symmetry": "E1 (⊥ c)", "relative_intensity": 5, "raman_active": true, "kinetic_energy": "O 57%, Ba 34%"}, {"frequency_cm-1": 120, "symmetry": "B", "relative_intensity": null, "raman_active": false, "kinetic_energy": "O 50%, Cr 30%, Ba 18%", "motion": "shifts CrO₄ groups"}, {"frequency_cm-1": 123, "symmetry": "E2", "relative_intensity": null, "raman_active": true, "kinetic_energy": "Ba 63%, O 23%"}, {"frequency_cm-1": 128, "symmetry": "A (∥ c)", "relative_intensity": 0, "raman_active": true, "kinetic_energy": "Ba 92%"}, {"frequency_cm-1": 132, "symmetry": "E1 (⊥ c)", "relative_intensity": 22, "raman_active": true, "kinetic_energy": "O 47%, Ba 32%, Cr 21%"}, {"frequency_cm-1": 136, "symmetry": "E2", "relative_intensity": null, "raman_active": true, "kinetic_energy": "O 56%, Cr 24%, Ba 20%"}, {"frequency_cm-1": 145, "symmetry": "A (∥ c)", "relative_intensity": 0, "raman_active": true, "kinetic_energy": "O 51%, Cr 45%", "motion": "shifts CrO₄ groups"}, {"frequency_cm-1": 150, "symmetry": "B", "relative_intensity": null, "raman_active": false, "kinetic_energy": "Ba 60%, O 26%"}, {"frequency_cm-1": 151, "symmetry": "E1 (⊥ c)", "relative_intensity": 2, "raman_active": true, "kinetic_energy": "O 58%, Cr 24%, Ba 18%"}, {"frequency_cm-1": 153, "symmetry": "E2", "relative_intensity": null, "raman_active": true, "kinetic_energy": "O 51%, Cr 26%, Ba 22%"}, {"frequency_cm-1": 157, "symmetry": "E1 (⊥ c)", "relative_intensity": 3, "raman_active": true, "kinetic_energy": "O 55%, Cr 28%, Ba 17%", "motion": "shifts CrO₄ groups"}, {"frequency_cm-1": 157, "symmetry": "B", "relative_intensity": null, "raman_active": false, "kinetic_energy": "O 38%, Ba 32%, F 27%"}, {"frequency_cm-1": 161, "symmetry": "A (∥ c)", "relative_intensity": 3, "raman_active": true, "kinetic_energy": "O 42%, Ba 40%, Cr 18%"}, {"frequency_cm-1": 163, "symmetry": "E2", "relative_intensity": null, "raman_active": true, "kinetic_energy": "O 73%, Cr 18%"}, {"frequency_cm-1": 166, "symmetry": "A (∥ c)", "relative_intensity": 9, "raman_active": true, "kinetic_energy": "O 42%, Ba 36%, Cr 22%"}, {"frequency_cm-1": 166, "symmetry": "B", "relative_intensity": null, "raman_active": false, "kinetic_energy": "Cr 45%, O 45%", "motion": "shifts CrO₄ groups"}, {"frequency_cm-1": 169, "symmetry": "B", "relative_intensity": null, "raman_active": false, "kinetic_energy": "O 47%, Cr 44%", "motion": "shifts CrO₄ groups"}, {"frequency_cm-1": 176, "symmetry": "B", "relative_intensity": null, "raman_active": false, "kinetic_energy": "O 79%, Ba 19%", "motion": "turns CrO₄ groups"}, {"frequency_cm-1": 180, "symmetry": "A (∥ c)", "relative_intensity": 0, "raman_active": true, "kinetic_energy": "O 90%", "motion": "turns CrO₄ groups"}, {"frequency_cm-1": 182, "symmetry": "E2", "relative_intensity": null, "raman_active": true, "kinetic_energy": "O 79%", "motion": "turns CrO₄ groups"}, {"frequency_cm-1": 192, "symmetry": "E1 (⊥ c)", "relative_intensity": 2, "raman_active": true, "kinetic_energy": "O 80%", "motion": "turns CrO₄ groups"}, {"frequency_cm-1": 197, "symmetry": "E2", "relative_intensity": null, "raman_active": true, "kinetic_energy": "O 92%", "motion": "turns CrO₄ groups"}, {"frequency_cm-1": 199, "symmetry": "B", "relative_intensity": null, "raman_active": false, "kinetic_energy": "O 92%", "motion": "turns CrO₄ groups"}, {"frequency_cm-1": 201, "symmetry": "E1 (⊥ c)", "relative_intensity": 0, "raman_active": true, "kinetic_energy": "O 87%", "motion": "turns CrO₄ groups"}, {"frequency_cm-1": 204, "symmetry": "A (∥ c)", "relative_intensity": 0, "raman_active": true, "kinetic_energy": "O 95%", "motion": "turns CrO₄ groups"}, {"frequency_cm-1": 244, "symmetry": "E2", "relative_intensity": null, "raman_active": true, "kinetic_energy": "O 75%, F 20%", "motion": "bends CrO₄ groups"}, {"frequency_cm-1": 247, "symmetry": "E1 (⊥ c)", "relative_intensity": 12, "raman_active": true, "kinetic_energy": "F 53%, O 42%"}, {"frequency_cm-1": 252, "symmetry": "E2", "relative_intensity": null, "raman_active": true, "kinetic_energy": "F 68%, O 24%"}, {"frequency_cm-1": 266, "symmetry": "A (∥ c)", "relative_intensity": 0, "raman_active": true, "kinetic_energy": "O 92%", "motion": "bends CrO₄ groups"}, {"frequency_cm-1": 269, "symmetry": "E1 (⊥ c)", "relative_intensity": 3, "raman_active": true, "kinetic_energy": "O 58%, F 34%"}, {"frequency_cm-1": 279, "symmetry": "B", "relative_intensity": null, "raman_active": false, "kinetic_energy": "O 95%", "motion": "bends CrO₄ groups"}, {"frequency_cm-1": 330, "symmetry": "E2", "relative_intensity": null, "raman_active": true, "kinetic_energy": "O 75%, Cr 24%", "motion": "bends CrO₄ groups"}, {"frequency_cm-1": 331, "symmetry": "E1 (⊥ c)", "relative_intensity": 3, "raman_active": true, "kinetic_energy": "O 73%, Cr 23%", "motion": "bends CrO₄ groups"}, {"frequency_cm-1": 335, "symmetry": "A (∥ c)", "relative_intensity": 5, "raman_active": true, "kinetic_energy": "O 77%, Cr 22%", "motion": "bends CrO₄ groups"}, {"frequency_cm-1": 341, "symmetry": "B", "relative_intensity": null, "raman_active": false, "kinetic_energy": "O 81%, Cr 18%", "motion": "bends CrO₄ groups"}, {"frequency_cm-1": 345, "symmetry": "E2", "relative_intensity": null, "raman_active": true, "kinetic_energy": "O 97%", "motion": "bends CrO₄ groups"}, {"frequency_cm-1": 349, "symmetry": "E1 (⊥ c)", "relative_intensity": 6, "raman_active": true, "kinetic_energy": "O 86%", "motion": "bends CrO₄ groups"}, {"frequency_cm-1": 352, "symmetry": "A (∥ c)", "relative_intensity": 1, "raman_active": true, "kinetic_energy": "O 77%, Cr 22%", "motion": "bends CrO₄ groups"}, {"frequency_cm-1": 353, "symmetry": "E1 (⊥ c)", "relative_intensity": 4, "raman_active": true, "kinetic_energy": "O 90%", "motion": "bends CrO₄ groups"}, {"frequency_cm-1": 358, "symmetry": "B", "relative_intensity": null, "raman_active": false, "kinetic_energy": "O 83%, Cr 16%", "motion": "bends CrO₄ groups"}, {"frequency_cm-1": 364, "symmetry": "E2", "relative_intensity": null, "raman_active": true, "kinetic_energy": "O 78%, Cr 19%", "motion": "bends CrO₄ groups"}, {"frequency_cm-1": 366, "symmetry": "B", "relative_intensity": null, "raman_active": false, "kinetic_energy": "O 88%", "motion": "bends CrO₄ groups"}, {"frequency_cm-1": 374, "symmetry": "A (∥ c)", "relative_intensity": 2, "raman_active": true, "kinetic_energy": "O 95%", "motion": "bends CrO₄ groups"}, {"frequency_cm-1": 392, "symmetry": "E1 (⊥ c)", "relative_intensity": 1, "raman_active": true, "kinetic_energy": "O 82%, Cr 17%", "motion": "bends CrO₄ groups"}, {"frequency_cm-1": 397, "symmetry": "E2", "relative_intensity": null, "raman_active": true, "kinetic_energy": "O 82%, Cr 17%", "motion": "bends CrO₄ groups"}, {"frequency_cm-1": 399, "symmetry": "A (∥ c)", "relative_intensity": 0, "raman_active": true, "kinetic_energy": "O 85%", "motion": "bends CrO₄ groups"}, {"frequency_cm-1": 402, "symmetry": "B", "relative_intensity": null, "raman_active": false, "kinetic_energy": "O 88%", "motion": "bends CrO₄ groups"}, {"frequency_cm-1": 748, "symmetry": "E1 (⊥ c)", "relative_intensity": 100, "raman_active": true, "kinetic_energy": "O 71%, Cr 29%", "motion": "stretches Cr–O antisymmetrically"}, {"frequency_cm-1": 758, "symmetry": "E2", "relative_intensity": null, "raman_active": true, "kinetic_energy": "O 72%, Cr 28%", "motion": "stretches Cr–O antisymmetrically"}, {"frequency_cm-1": 759, "symmetry": "A (∥ c)", "relative_intensity": 43, "raman_active": true, "kinetic_energy": "O 72%, Cr 28%", "motion": "stretches Cr–O antisymmetrically"}, {"frequency_cm-1": 763, "symmetry": "B", "relative_intensity": null, "raman_active": false, "kinetic_energy": "O 73%, Cr 26%", "motion": "stretches Cr–O antisymmetrically"}, {"frequency_cm-1": 765, "symmetry": "E2", "relative_intensity": null, "raman_active": true, "kinetic_energy": "O 71%, Cr 29%", "motion": "stretches Cr–O antisymmetrically"}, {"frequency_cm-1": 782, "symmetry": "A (∥ c)", "relative_intensity": 4, "raman_active": true, "kinetic_energy": "O 74%, Cr 26%", "motion": "stretches Cr–O antisymmetrically"}, {"frequency_cm-1": 797, "symmetry": "E1 (⊥ c)", "relative_intensity": 35, "raman_active": true, "kinetic_energy": "O 72%, Cr 27%", "motion": "stretches Cr–O antisymmetrically"}, {"frequency_cm-1": 808, "symmetry": "B", "relative_intensity": null, "raman_active": false, "kinetic_energy": "O 70%, Cr 29%", "motion": "stretches Cr–O antisymmetrically"}, {"frequency_cm-1": 821, "symmetry": "B", "relative_intensity": null, "raman_active": false, "kinetic_energy": "O 99%", "motion": "stretches Cr–O symmetrically"}, {"frequency_cm-1": 824, "symmetry": "E2", "relative_intensity": null, "raman_active": true, "kinetic_energy": "O 97%", "motion": "stretches Cr–O symmetrically"}, {"frequency_cm-1": 827, "symmetry": "E1 (⊥ c)", "relative_intensity": 4, "raman_active": true, "kinetic_energy": "O 97%", "motion": "stretches Cr–O symmetrically"}, {"frequency_cm-1": 837, "symmetry": "A (∥ c)", "relative_intensity": 0, "raman_active": true, "kinetic_energy": "O 98%", "motion": "stretches Cr–O symmetrically"}, {"frequency_cm-1": 848, "symmetry": "A (∥ c)", "relative_intensity": 21, "raman_active": true, "kinetic_energy": "O 64%, Cr 36%", "motion": "stretches Cr–O antisymmetrically"}, {"frequency_cm-1": 850, "symmetry": "E2", "relative_intensity": null, "raman_active": true, "kinetic_energy": "O 66%, Cr 34%", "motion": "stretches Cr–O antisymmetrically"}, {"frequency_cm-1": 852, "symmetry": "E1 (⊥ c)", "relative_intensity": 15, "raman_active": true, "kinetic_energy": "O 65%, Cr 34%", "motion": "stretches Cr–O antisymmetrically"}, {"frequency_cm-1": 890, "symmetry": "B", "relative_intensity": null, "raman_active": false, "kinetic_energy": "O 66%, Cr 34%", "motion": "stretches Cr–O antisymmetrically"}]}, "ground_state": {"method": "r²SCAN+U", "program": "dft", "energy_above_hull_meV_per_atom": 0, "magnetic_order": "ferromagnetic", "kind_of_order_is_decided_in_this_method": false}, "notes_on_the_results": {"notes": ["The Born charges, as means over directions and each element's atoms, are 2.81 for Ba, 3.39 for Cr, −1.90 for O and −1.45 for F. A line's dipole needn't follow from the mean Born charges, since their principal values run from 2.59 to 4.18 for Cr, from −3.76 to −0.95 for O and from −1.84 to −0.66 for F.", "The polar mode at 43 cm⁻¹ is so soft that it would need more k-points than we allow.", "The remaining notes are on the crystal's structure and ground state.", "The crystal's relaxation began in space group P6_3/m with 42 atoms in the primitive cell, and didn't keep that symmetry.", "The magnetic order is undecided, since the lowest states are too close to rank with confidence.", "In our tests on oxides of tetravalent or pentavalent Cr, so narrow a gap in r²SCAN with a U was typically a quarter of HSE06's. So it may be several times too narrow, though the only one that we could set against measurement was too wide."]}, "run_times": {"this_property": ["r²SCAN+U finite-difference Γ-point phonons with their ground state (42 atoms, 80 k-points, spin-polarised): 87 min on 16 vCPUs (Intel Xeon).", "r²SCAN+U single point with Berry-phase polarisation, 43 runs (42 atoms, 80 k-points, spin-polarised): 50 s to 9.2 min each on 16 vCPUs, summing to 3.0 h.", "HSE06 single point (42 atoms, 3×3×3 k-mesh, spin-polarised): 52 min on 16 vCPUs (Intel Xeon).", "HSE06 DFPT permittivity and Born charges with their ground state (42 atoms, 3×3×3 k-mesh, further k-points of its own for the field's response, spin-polarised): 18 min on 32 vCPUs (AMD EPYC).", "Together these used 95 vCPU-hours."]}}